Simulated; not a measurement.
{"formula": "BrCl", "space_group": "Cmcm", "property": "effective masses", "method": {"name": "r²SCAN+rVV10 without spin–orbit coupling or phonons, as the bare bands' conductivity masses, averaged over each edge's carriers at 300 K", "program": "The DFT code and BoltzTraP2 26.3.1", "known_error": "In our tests against HSE06 with spin–orbit coupling, r²SCAN's mean masses were 8% off for the electrons of 12 semiconductors and 13% off for the holes of nine, which were mostly too light."}, "notes": ["A carrier's mass is the harmonic mean over directions.", "The distance to the next band is the least at one k-point, among the states within 0.1 eV of the edge.", "Coordinates of k are in the reciprocal axes of the conventional cell.", "The remaining notes are on the crystal's structure and ground state.", "The gap of a halide in r²SCAN+rVV10 is typically 25 to 35% too narrow, by our tests."], "structure": {"cell": {"a": 6.391, "b": 4.568, "c": 7.703}, "sites": [["Br", "4a", 0, 0, 0], ["Cl", "4c", 0, 0.3131, 0.25]], "relaxed_in": "r²SCAN+rVV10", "starting_structure": "a calculated one from the Materials Project"}, "values": {"electron_mass_mₑ": 1.8, "electron_masses_by_direction_mₑ": {"along c": 1.1, "along b": 1.8, "along a": 7.1}, "electron_density_of_states_mass_mₑ": 3.5, "effective_density_of_conduction_states_at_300_K_per_cm3": 1.7e+20, "conduction_bottom_at": "near k = (0.96, 0, 0.35)", "distance_to_the_next_conduction_band_eV": 0.0, "hole_mass_mₑ": 1.7, "hole_masses_by_direction_mₑ": {"along c": 0.69, "along a": 4.2, "along b": 8.9}, "hole_density_of_states_mass_mₑ": 3.0, "effective_density_of_valence_states_at_300_K_per_cm3": 1.3e+20, "valence_top_at": "zone-boundary point k = (1, 0, 0)", "distance_to_the_next_valence_band_eV": 0.98}, "ground_state": {"method": "r²SCAN+rVV10", "program": "dft", "energy_above_hull_meV_per_atom": 0, "magnetic_order": "none"}, "notes_on_the_results": {"notes": ["The remaining notes are on the crystal's structure and ground state.", "The crystal's relaxation began in space group Cmc2_1 with 4 atoms in the primitive cell, and ended within 0.03 Å of the higher symmetry of space group Cmcm."]}, "run_times": {"this_property": ["r²SCAN+rVV10 single point with band energies, 6 runs (4 atoms, 96 k-points): from 6 s (bands at 1 k-point) to 18 s (bands at 277 k-points) on 4 vCPUs (AMD EPYC), summing to 79 s.", "BoltzTraP2, band interpolation and Boltzmann transport (4 atoms, 4 bands, 591 irreducible k-points): 7 s on 4 vCPUs (AMD EPYC).", "Together these used 5.7 vCPU-minutes."]}}